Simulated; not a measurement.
{"series": "Binding of F⁻, to give Ru(IV) with n × fluoride, at a net charge of +4 − n", "what_changes": "the number of ligands, n", "about": "These values are gathered from the members' own records, and the series may have further members that aren't given here. A pair of members is compared in the methods that have both. The methods disagree on it if two put it in opposite orders, each by more than any stated margin, and it's otherwise too close to tell if one is within that margin. Signs are counted likewise. A percentage is null where the mean size is within the margin. Agreement between methods doesn't show that they're right.", "quantities": [{"quantity": "log₁₀ K of binding, with 12 outer waters", "methods_and_checks": ["Single points in def2-TZVPD and SMD water, with any CCSD(T) in a local approximation (DLPNO) and near its basis limit, on B3LYP-D4's structures and vibrations of the lowest forms that a learned potential proposed, at 25 °C. Any CCSD(T) has ωB97M-V's outer waters. All methods share their arrangements, which scatter by about 6 kJ/mol a solute, so small differences between members may be chance. Against 553 binding constants that were measured, or follow from measured constants, ωB97M-V's values with 12 outer waters were 2.5 powers of ten off on average (50% of their mean size), with a mean error of +1.8. The other methods' average misses were: PBE0-D3(BJ) 3.3, r²SCAN-D4 2.9, CCSD(T) 2.5 (on 131). Between like-charged cases that differ only in the ion or the ligand, the 2741 changes were off by 67% of their measured mean size, and 92% of the 1754 of a power of ten or more had the right sign. Within one oxidation state, the 2708 changes were off by 67% of their measured mean size, and 92% of the 1736 of a power of ten or more had the right sign. The check of ωB97M-V, whose marks were 2 powers of ten, 50% and 85%, was missed."], "members": [{"member": "n = 5", "note": "[RuF₄(H₂O)₂] + F⁻ ⇌ [RuF₅(H₂O)]⁻ + H₂O.", "ωB97M-V": 1.3, "PBE0-D3(BJ)": 0.1, "r²SCAN-D4": -0.3}, {"member": "n = 6", "note": "[RuF₅(H₂O)]⁻ + F⁻ ⇌ [RuF₆]²⁻ + H₂O.", "ωB97M-V": -1.9, "PBE0-D3(BJ)": -2.8, "r²SCAN-D4": -3.3}], "agreement": {"margin": 0.5, "all methods": {"on_each_member's_sign": {"agree": 1, "disagree": 0, "too_close_to_tell": 1}, "on_each_pair's_order": {"agree": 1, "disagree": 0}}, "PBE0-D3(BJ) against ωB97M-V": {"on_each_member's_sign": {"agree": 1, "disagree": 0, "too_close_to_tell": 1}, "on_each_pair's_order": {"agree": 1, "disagree": 0}, "mean_difference": -1.05, "mean_absolute_difference_as_percent_of_the_mean_size": 65.6, "mean_absolute_difference_in_changes_between_members_as_percent_of_their_mean_size": 9.4}, "r²SCAN-D4 against ωB97M-V": {"on_each_member's_sign": {"agree": 1, "disagree": 0, "too_close_to_tell": 1}, "on_each_pair's_order": {"agree": 1, "disagree": 0}, "mean_difference": -1.5, "mean_absolute_difference_as_percent_of_the_mean_size": 93.8, "mean_absolute_difference_in_changes_between_members_as_percent_of_their_mean_size": 6.3}}}, {"quantity": "log₁₀ K of binding, with no outer waters", "methods_and_checks": ["Single points in def2-TZVPD and SMD water, with any CCSD(T) in a local approximation (DLPNO) and near its basis limit, on B3LYP-D4's structures and vibrations of the lowest forms that a learned potential proposed, at 25 °C. Each species' form was chosen by ωB97M-V, allowing for outer waters, and so needn't be its lowest without them, or in another method. Against 553 binding constants that were measured, or follow from measured constants, ωB97M-V's values with no outer waters were 9.3 powers of ten off on average (185% of their mean size), with a mean error of +9.3. The other methods' average misses were: PBE0-D3(BJ) 10.0, r²SCAN-D4 10.1, LC-ωPBE-D3(BJ) 10.4, CCSD(T) 9.1 (on 188). Between like-charged cases that differ only in the ion or the ligand, the 2741 changes were off by 121% of their measured mean size, and 93% of the 1754 of a power of ten or more had the right sign. Within one oxidation state, the 2708 changes were off by 120% of their measured mean size, and 93% of the 1736 of a power of ten or more had the right sign. The check of ωB97M-V, whose marks were 2 powers of ten, 50% and 85%, was missed."], "members": [{"member": "n = 5", "note": "[RuF₄(H₂O)₂] + F⁻ ⇌ [RuF₅(H₂O)]⁻ + H₂O.", "ωB97M-V": 16.6, "PBE0-D3(BJ)": 16.4, "r²SCAN-D4": 17.4, "LC-ωPBE-D3(BJ)": 15.9}, {"member": "n = 6", "note": "[RuF₅(H₂O)]⁻ + F⁻ ⇌ [RuF₆]²⁻ + H₂O.", "ωB97M-V": 13.7, "PBE0-D3(BJ)": 13.5, "r²SCAN-D4": 14.3, "LC-ωPBE-D3(BJ)": 13.1}], "agreement": {"margin": 0.5, "all methods": {"on_each_member's_sign": {"agree": 2, "disagree": 0}, "on_each_pair's_order": {"agree": 1, "disagree": 0}}, "PBE0-D3(BJ) against ωB97M-V": {"on_each_member's_sign": {"agree": 2, "disagree": 0}, "on_each_pair's_order": {"agree": 1, "disagree": 0}, "mean_difference": -0.2, "mean_absolute_difference_as_percent_of_the_mean_size": 1.3, "mean_absolute_difference_in_changes_between_members_as_percent_of_their_mean_size": 0.0}, "r²SCAN-D4 against ωB97M-V": {"on_each_member's_sign": {"agree": 2, "disagree": 0}, "on_each_pair's_order": {"agree": 1, "disagree": 0}, "mean_difference": 0.7, "mean_absolute_difference_as_percent_of_the_mean_size": 4.6, "mean_absolute_difference_in_changes_between_members_as_percent_of_their_mean_size": 6.9}, "LC-ωPBE-D3(BJ) against ωB97M-V": {"on_each_member's_sign": {"agree": 2, "disagree": 0}, "on_each_pair's_order": {"agree": 1, "disagree": 0}, "mean_difference": -0.65, "mean_absolute_difference_as_percent_of_the_mean_size": 4.3, "mean_absolute_difference_in_changes_between_members_as_percent_of_their_mean_size": 3.4}}}, {"quantity": "the product's shortest bond from the centre to that ligand, in Å", "methods_and_checks": ["B3LYP-D4 in C-PCM water, with no outer waters. Each species' form was chosen by ωB97M-V, allowing for outer waters, and so needn't be its lowest without them, or in another method."], "members": [{"member": "n = 5", "note": "In [RuF₅(H₂O)]⁻.", "B3LYP-D4": 1.891}, {"member": "n = 6", "note": "In [RuF₆]²⁻.", "B3LYP-D4": 1.903}]}]}